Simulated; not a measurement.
{"formula": "CuCdGaS3", "space_group": "Cm", "property": "second-order optical susceptibility", "method": {"name": "r²SCAN perturbation theory to third order, for the electrons at low frequency with the ions held", "program": "The DFT code, with our own scripts for the figures over directions", "known_error": "The error of these figures isn't known, since our tests against measurement counted no such run."}, "notes": ["The response has local fields but no excitons, and keeps r²SCAN's own gap, which is about 0.6 eV on its k-mesh, though a mesh can miss the band edges.", "Copper's filled 3d levels lie too high in r²SCAN, which often makes the gap far too narrow, so the electrons' response may be several times too large.", "The remaining notes are on the crystal's structure and ground state.", "r²SCAN puts Cu's and Ag's filled d levels too high, so such a compound's gap is typically 0.6 to 1.1 eV too narrow, and can close."], "caution": "Some of these results are doubtful; see the notes after them.", "structure": {"cell": {"a": 12.859, "b": 3.847, "c": 5.548, "beta": 115.39}, "sites": [["Cu", "2a", 0, 0, 0], ["Cd", "2a", 0.3315, 0, 0.3166], ["Ga", "2a", 0.6579, 0, 0.6318], ["S", "2a", 0.1497, 0, 0.87], ["S", "2a", 0.5075, 0, 0.2279], ["S", "2a", 0.8307, 0, 0.6121]], "relaxed_in": "r²SCAN", "starting_structure": "a calculated one, made by putting other elements into a structure from the Materials Project or the Crystallography Open Database and relaxing it with the learned potential PET-OMat"}, "values": {"powder_d_pm_per_V": null, "largest_d_with_pump_and_harmonic_polarised_alike_pm_per_V": null}, "ground_state": {"method": "r²SCAN", "program": "dft", "energy_above_hull_meV_per_atom": 28, "magnetic_order": "none"}, "notes_on_the_results": {"notes": ["This run failed a check, so its figures are only in these notes, as calculated, and aren't given as values. In r²SCAN the least direct gap is only 0.57 eV, under our limit of 0.7 eV, below which a response of third order depends strongly on the gap, and may not be converged.", "d = χ⁽²⁾/2 in pm/V, with x along a, y along b and z normal to both: d₁₁ = +45.5, d₃₃ = −42.1, d₃₂ = −35.8, d₁₂ = −14.5, d₃₁ = +13.7, d₁₃ = −11.4, and symmetry gives the rest.", "Kurtz and Perry's root mean square over orientations, as for a powder, is 37.2 pm/V. With the pump and its harmonic polarised alike, d reaches 56.1 pm/V, at θ = 44° from z and φ = 77° from x.", "The electrons' refractive index at low frequency is 2.654 for light polarised along b; 2.669 at θ = 85° from z and φ = 0° from x; 2.706 at θ = 5° from z and φ = 180° from x (x lies along a, and z is normal to a and b). Miller's ratio, the powder's d over the cube of the mean susceptibility of 6.16, is 0.159 pm/V. The run bounds its own numerical error at 0.08 pm/V in an entry of d."]}, "run_times": {"this_property": ["r²SCAN DFPT Raman tensors and χ⁽²⁾ with their ground state (6 atoms, 144 k-points, 968-point k-mesh for the density and further k-points of its own for the field's response): 5.7 min on 16 vCPUs (AMD EPYC)."]}}